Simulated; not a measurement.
{"material": "Rh(001) on AlN(11−20) (wurtzite structure)", "family": "metal films on covalent crystals", "design": {"metal": "Rh(001)", "substrate": "AlN(11-20)"}, "interface": "Rh(001) on AlN(11−20) (wurtzite structure)", "metal_structure": "fcc", "model": "A clean film on a clean face, at 0 K. It is strained to a common cell with at least six of its atoms to a layer, and never to a smaller one or a multiple of that, even where the two lattices match, so it usually meets the face at many different sites. The work of adhesion is the work to part them, or twice the metal's surface energy if that is less. The contact angle follows from it by the Young–Dupré equation.", "method": "r²SCAN+rVV10 with PAW at 450 eV, in the DFT code. The learned potential PET-MAD searched for the face's reconstruction and the film's placing, and DFT relaxed the lowest that it found, with the ceramic's lower half held and the film's outer layers rigid. There is no dipole correction. Each material's crystal and surface energy, and an insulator's band edges, were calculated once beforehand, and aren't among this design's timed runs.", "check_against_measurements": {"summary": "This method failed its check. The work of adhesion was compared with published wetting, mostly read at second hand. Nearly all is of liquid drops, whose works were divided by 0.78, the median ratio of the liquids' measured tensions to the calculated surface energies. On 27 pairs, changes were 0.65 J/m² off, where 0.45 was allowed and predicting none gives 0.61, and the values were 0.7 J/m² too high on average, perhaps because the measured faces were oxidised. Changes of metal on one crystal were 0.44 off, against 0.70, and changes of crystal 0.92, against 0.36. The angle was not scored, and the height and the barrier are unchecked. Only six of the listed crystals were compared, and no film of Sb, Bi or a compound.", "properties": {}}, "known_limit": "The work to part is the strained film's, while the metal's surface energy is the unstrained one. The contact angle, the cap on the work of adhesion and any interface energy therefore mix the two, and may be biased where the strain changes the film's area by over 5%, as it does in this cell. The size of that bias wasn't calculated.", "work_of_adhesion_J_per_m2": 2.85, "work_to_part_J_per_m2": 2.85, "work_to_part_before_sides_relax_J_per_m2": 3.48, "work_to_part_by_PET_MAD_J_per_m2": 2.26, "given_back_as_sides_relax_J_per_m2": {"film": 0.24, "ceramic": 0.38}, "contact_angle_degrees": 94, "metal_surface_energy_J_per_m2": 3.08, "ceramic_surface_energy_mean_of_both_faces_J_per_m2": 2.71, "first_layer_above_highest_ceramic_atom_angstrom": 2.02, "first_layer_to_nearest_ceramic_atom": {"Rh–Al": {"least_angstrom": 2.35, "mean_angstrom": 2.58, "film_atoms": 14, "film_atoms_near_the_least": 10, "near_means_within_angstrom": 0.35}, "Rh–N": {"least_angstrom": 2.08, "mean_angstrom": 2.52, "film_atoms": 14, "film_atoms_near_the_least": 8, "near_means_within_angstrom": 0.35}}, "in_the_top_angstrom_of_a_cell_of_the_bare_face": "2 N and 2 Al", "area_angstrom2": 106.9, "film_principal_strains": [0.0608, 0.0032], "angle_as_laid_between_film_shortest_in_plane_bond_and_face_shortest_repeat_degrees": 0.0, "k_mesh": [5, 2, 1], "electron_barrier_with_HSE06_edges_eV": 3.33, "ceramic_HSE06_gap_on_its_mesh_eV": 5.63, "barrier_range_over_the_middle_atoms_eV": 0.21, "barrier_definition": "The bulk's HSE06 conduction edge, lined up on the electrostatic potential at the slab's middle atoms, less the slab's r²SCAN+rVV10 Fermi level. The range is the span of those atoms' line-ups. That span is between single sites of a thin, relaxed slab, and isn't the mean's error. In 173 test designs the innermost atoms alone moved the mean by at most about 0.25 eV.", "bulk_HSE06_and_r2SCAN_edges_seconds_on_16_CPUs": 20, "structure_relaxed_by_PET_MAD": {"cell_angstrom": [[-5.374, 0.0, 0.0], [0.0, -19.891, 0.0], [0.0, 0.0, 26.34]], "elements": ["Al", "Al", "Al", "Al", "Al", "Al", "Al", "Al", "N", "N", "N", "N", "N", "N", "N", "N", "Al", "Al", "Al", "Al", "N", "N", "N", "N", "Al", "Al", "Al", "Al", "N", "N", "N", "N", "Al", "Al", "Al", "Al", "N", "N", "N", "N", "Al", "Al", "Al", "Al", "N", "N", "N", "N", "Al", "Al", "Al", "Al", "Al", "Al", "Al", "Al", "N", "N", "N", "N", "N", "N", "N", "N", "Al", "Al", "Al", "Al", "Al", "Al", "Al", "Al", "N", "N", "N", "N", "N", "N", "N", "N", "Al", "Al", "Al", "Al", "N", "N", "N", "N", "Al", "Al", "Al", "Al", "N", "N", "N", "N", "Rh", "Rh", "Rh", "Rh", "Rh", "Rh", "Rh", "Rh", "Rh", "Rh", "Rh", "Rh", "Rh", "Rh", "Rh", "Rh", "Rh", "Rh", "Rh", "Rh", "Rh", "Rh", "Rh", "Rh", "Rh", "Rh", "Rh", "Rh", "Rh", "Rh", "Rh", "Rh", "Rh", "Rh", "Rh", "Rh", "Rh", "Rh", "Rh", "Rh", "Rh", "Rh", "Rh", "Rh", "Rh", "Rh", "Rh", "Rh", "Rh", "Rh", "Rh", "Rh", "Rh", "Rh", "Rh", "Rh"], "positions_angstrom": [[-0.736, -15.002, 5.665], [-0.736, -10.03, 5.665], [-0.736, -5.057, 5.665], [-0.736, -0.084, 5.665], [-4.64, -12.517, 5.665], [-4.64, -7.544, 5.665], [-4.64, -2.571, 5.665], [-4.64, -17.489, 5.665], [-0.895, -11.794, 5.5], [-0.895, -6.821, 5.5], [-0.895, -1.849, 5.5], [-0.895, -16.766, 5.5], [-4.481, -14.28, 5.5], [-4.481, -9.308, 5.5], [-4.481, -4.335, 5.5], [-4.481, -19.253, 5.5], [-3.575, -14.901, 6.987], [-3.575, -9.928, 6.987], [-3.575, -4.956, 6.987], [-3.575, -19.874, 6.987], [-3.582, -11.826, 7.018], [-3.582, -6.853, 7.018], [-3.582, -1.881, 7.018], [-3.582, -16.799, 7.018], [-1.8, -12.414, 6.987], [-1.8, -7.442, 6.987], [-1.8, -2.469, 6.987], [-1.8, -17.387, 6.987], [-1.794, -14.312, 7.019], [-1.794, -9.339, 7.019], [-1.794, -4.367, 7.019], [-1.794, -19.285, 7.019], [-0.896, -14.914, 8.59], [-0.896, -9.942, 8.59], [-0.896, -4.969, 8.59], [-0.896, -19.887, 8.59], [-0.896, -11.84, 8.59], [-0.896, -6.867, 8.59], [-0.896, -1.894, 8.59], [-0.896, -16.812, 8.59], [-4.479, -12.428, 8.59], [-4.479, -7.456, 8.59], [-4.479, -2.483, 8.59], [-4.479, -17.401, 8.59], [-4.479, -14.326, 8.59], [-4.479, -9.353, 8.59], [-4.479, -4.38, 8.59], [-4.479, -19.298, 8.59], [-3.579, -14.911, 10.138], [-3.583, -9.93, 10.15], [-3.572, -4.984, 10.114], [-3.571, -19.892, 10.116], [-1.793, -12.414, 10.148], [-1.798, -7.46, 10.135], [-1.8, -2.495, 10.11], [-1.796, -17.405, 10.128], [-3.594, -11.837, 10.161], [-3.59, -6.871, 10.153], [-3.578, -1.888, 10.125], [-3.589, -16.82, 10.152], [-1.782, -14.328, 10.157], [-1.783, -9.356, 10.16], [-1.79, -4.38, 10.14], [-1.784, -19.303, 10.143], [-0.872, -14.936, 11.714], [-0.872, -9.896, 11.749], [-0.862, -4.972, 11.684], [-0.873, -19.93, 11.681], [-4.5, -12.415, 11.734], [-4.511, -7.411, 11.737], [-4.496, -2.502, 11.65], [-4.497, -17.447, 11.7], [-0.897, -11.798, 11.718], [-0.91, -6.834, 11.677], [-0.89, -1.916, 11.662], [-0.892, -16.836, 11.697], [-4.478, -14.318, 11.708], [-4.47, -9.299, 11.716], [-4.476, -4.36, 11.639], [-4.474, -19.339, 11.687], [-3.535, -14.977, 13.181], [-3.518, -9.871, 13.217], [-3.536, -4.822, 13.16], [-3.548, -0.119, 13.16], [-3.571, -11.737, 13.204], [-3.636, -6.705, 13.236], [-3.575, -2.003, 13.182], [-3.569, -16.841, 13.184], [-1.844, -12.43, 13.202], [-1.869, -7.305, 13.211], [-1.789, -2.52, 13.16], [-1.831, -17.506, 13.166], [-1.803, -14.293, 13.189], [-1.788, -9.181, 13.224], [-1.721, -4.412, 13.248], [-1.797, -19.376, 13.188], [-4.046, -28.569, 15.367], [-4.045, -25.874, 15.215], [-4.014, -22.695, 15.142], [-4.052, -19.934, 15.482], [-4.025, -17.104, 15.202], [-4.042, -14.297, 15.443], [-4.03, -31.434, 15.232], [-6.707, -28.66, 15.239], [-6.706, -25.483, 15.093], [-6.666, -22.753, 15.455], [-6.712, -19.892, 15.18], [-6.692, -17.109, 15.466], [-6.709, -14.317, 15.218], [-6.694, -31.373, 15.409], [-5.338, -29.909, 17.132], [-5.438, -27.044, 17.084], [-5.304, -24.287, 17.066], [-5.389, -21.377, 17.133], [-5.368, -18.514, 17.137], [-5.36, -15.678, 17.135], [-5.393, -12.851, 17.135], [-2.69, -29.923, 17.128], [-2.673, -27.069, 17.092], [-2.689, -24.257, 17.072], [-2.68, -21.376, 17.125], [-2.684, -18.524, 17.129], [-2.684, -15.691, 17.132], [-2.678, -12.863, 17.131], [-4.028, -28.493, 18.946], [-4.028, -25.651, 18.946], [-4.028, -22.81, 18.946], [-4.028, -19.968, 18.946], [-4.028, -17.127, 18.946], [-4.028, -14.285, 18.946], [-4.028, -31.334, 18.946], [-6.715, -28.493, 18.946], [-6.715, -25.651, 18.946], [-6.715, -22.81, 18.946], [-6.715, -19.968, 18.946], [-6.715, -17.127, 18.946], [-6.715, -14.285, 18.946], [-6.715, -31.334, 18.946], [-5.371, -29.914, 20.84], [-5.371, -27.072, 20.84], [-5.371, -24.23, 20.84], [-5.371, -21.389, 20.84], [-5.371, -18.548, 20.84], [-5.371, -15.706, 20.84], [-5.371, -12.864, 20.84], [-2.684, -29.914, 20.84], [-2.684, -27.072, 20.84], [-2.684, -24.23, 20.84], [-2.684, -21.389, 20.84], [-2.684, -18.548, 20.84], [-2.684, -15.706, 20.84], [-2.684, -12.864, 20.84]]}, "structure_relaxed_by_DFT": {"cell_angstrom": [[-5.374, 0.0, 0.0], [0.0, -19.891, 0.0], [0.0, 0.0, 26.34]], "elements": ["Al", "Al", "Al", "Al", "Al", "Al", "Al", "Al", "N", "N", "N", "N", "N", "N", "N", "N", "Al", "Al", "Al", "Al", "N", "N", "N", "N", "Al", "Al", "Al", "Al", "N", "N", "N", "N", "Al", "Al", "Al", "Al", "N", "N", "N", "N", "Al", "Al", "Al", "Al", "N", "N", "N", "N", "Al", "Al", "Al", "Al", "Al", "Al", "Al", "Al", "N", "N", "N", "N", "N", "N", "N", "N", "Al", "Al", "Al", "Al", "Al", "Al", "Al", "Al", "N", "N", "N", "N", "N", "N", "N", "N", "Al", "Al", "Al", "Al", "N", "N", "N", "N", "Al", "Al", "Al", "Al", "N", "N", "N", "N", "Rh", "Rh", "Rh", "Rh", "Rh", "Rh", "Rh", "Rh", "Rh", "Rh", "Rh", "Rh", "Rh", "Rh", "Rh", "Rh", "Rh", "Rh", "Rh", "Rh", "Rh", "Rh", "Rh", "Rh", "Rh", "Rh", "Rh", "Rh", "Rh", "Rh", "Rh", "Rh", "Rh", "Rh", "Rh", "Rh", "Rh", "Rh", "Rh", "Rh", "Rh", "Rh", "Rh", "Rh", "Rh", "Rh", "Rh", "Rh", "Rh", "Rh", "Rh", "Rh", "Rh", "Rh", "Rh", "Rh"], "positions_angstrom": [[-0.736, -15.002, 5.665], [-0.736, -10.03, 5.665], [-0.736, -5.057, 5.665], [-0.736, -0.084, 5.665], [-4.64, -12.517, 5.665], [-4.64, -7.544, 5.665], [-4.64, -2.571, 5.665], [-4.64, -17.489, 5.665], [-0.895, -11.794, 5.5], [-0.895, -6.821, 5.5], [-0.895, -1.849, 5.5], [-0.895, -16.766, 5.5], [-4.481, -14.28, 5.5], [-4.481, -9.308, 5.5], [-4.481, -4.335, 5.5], [-4.481, -19.253, 5.5], [-3.575, -14.901, 6.987], [-3.575, -9.928, 6.987], [-3.575, -4.956, 6.987], [-3.575, -19.874, 6.987], [-3.582, -11.826, 7.018], [-3.582, -6.853, 7.018], [-3.582, -1.881, 7.018], [-3.582, -16.799, 7.018], [-1.8, -12.414, 6.987], [-1.8, -7.442, 6.987], [-1.8, -2.469, 6.987], [-1.8, -17.387, 6.987], [-1.794, -14.312, 7.019], [-1.794, -9.339, 7.019], [-1.794, -4.367, 7.019], [-1.794, -19.285, 7.019], [-0.896, -14.914, 8.59], [-0.896, -9.942, 8.59], [-0.896, -4.969, 8.59], [-0.896, -19.887, 8.59], [-0.896, -11.84, 8.59], [-0.896, -6.867, 8.59], [-0.896, -1.894, 8.59], [-0.896, -16.812, 8.59], [-4.479, -12.428, 8.59], [-4.479, -7.456, 8.59], [-4.479, -2.483, 8.59], [-4.479, -17.401, 8.59], [-4.479, -14.326, 8.59], [-4.479, -9.353, 8.59], [-4.479, -4.38, 8.59], [-4.479, -19.298, 8.59], [-3.58, -14.913, 10.142], [-3.584, -9.93, 10.152], [-3.571, -4.986, 10.116], [-3.572, -19.892, 10.116], [-1.792, -12.417, 10.152], [-1.798, -7.458, 10.136], [-1.802, -2.497, 10.107], [-1.797, -17.404, 10.13], [-3.592, -11.837, 10.153], [-3.589, -6.87, 10.146], [-3.575, -1.887, 10.112], [-3.589, -16.821, 10.144], [-1.783, -14.329, 10.151], [-1.786, -9.353, 10.15], [-1.791, -4.379, 10.134], [-1.788, -19.3, 10.13], [-0.874, -14.944, 11.712], [-0.876, -9.898, 11.739], [-0.861, -4.96, 11.688], [-0.875, -19.931, 11.662], [-4.499, -12.422, 11.727], [-4.512, -7.404, 11.733], [-4.496, -2.503, 11.631], [-4.498, -17.452, 11.693], [-0.894, -11.798, 11.706], [-0.909, -6.821, 11.664], [-0.886, -1.913, 11.638], [-0.892, -16.84, 11.689], [-4.481, -14.322, 11.699], [-4.478, -9.292, 11.7], [-4.475, -4.357, 11.627], [-4.479, -19.341, 11.673], [-3.548, -14.977, 13.19], [-3.537, -9.857, 13.215], [-3.534, -4.784, 13.168], [-3.569, -0.118, 13.164], [-3.555, -11.72, 13.172], [-3.628, -6.678, 13.215], [-3.565, -2.003, 13.141], [-3.554, -16.838, 13.156], [-1.826, -12.42, 13.211], [-1.863, -7.285, 13.205], [-1.773, -2.488, 13.154], [-1.819, -17.516, 13.174], [-1.819, -14.281, 13.162], [-1.808, -9.16, 13.184], [-1.714, -4.387, 13.249], [-1.817, -19.383, 13.148], [-4.053, -28.551, 15.347], [-4.066, -25.874, 15.192], [-4.021, -22.622, 15.105], [-4.074, -19.933, 15.474], [-4.011, -17.09, 15.175], [-4.062, -14.28, 15.435], [-4.027, -31.436, 15.194], [-6.7, -28.682, 15.188], [-6.705, -25.517, 15.104], [-6.664, -22.768, 15.419], [-6.735, -19.876, 15.144], [-6.676, -17.099, 15.459], [-6.728, -14.313, 15.187], [-6.688, -31.356, 15.406], [-5.337, -29.898, 17.108], [-5.443, -27.039, 17.064], [-5.306, -24.28, 17.053], [-5.4, -21.395, 17.116], [-5.368, -18.514, 17.119], [-5.362, -15.673, 17.118], [-5.394, -12.845, 17.114], [-2.7, -29.914, 17.104], [-2.675, -27.063, 17.073], [-2.697, -24.268, 17.046], [-2.671, -21.384, 17.095], [-2.684, -18.525, 17.098], [-2.691, -15.689, 17.102], [-2.675, -12.861, 17.104], [-4.028, -28.489, 18.924], [-4.028, -25.647, 18.924], [-4.028, -22.806, 18.924], [-4.028, -19.964, 18.924], [-4.028, -17.122, 18.924], [-4.028, -14.281, 18.924], [-4.028, -31.33, 18.924], [-6.715, -28.489, 18.924], [-6.715, -25.647, 18.924], [-6.715, -22.806, 18.924], [-6.715, -19.964, 18.924], [-6.715, -17.122, 18.924], [-6.715, -14.281, 18.924], [-6.715, -31.33, 18.924], [-5.372, -29.909, 20.818], [-5.372, -27.068, 20.818], [-5.372, -24.226, 20.818], [-5.372, -21.385, 20.818], [-5.372, -18.543, 20.818], [-5.372, -15.702, 20.818], [-5.372, -12.86, 20.818], [-2.684, -29.909, 20.818], [-2.684, -27.068, 20.818], [-2.684, -24.226, 20.818], [-2.684, -21.385, 20.818], [-2.684, -18.543, 20.818], [-2.684, -15.702, 20.818], [-2.684, -12.86, 20.818]]}, "run_times": ["search of a film's placings with PET-MAD (152 atoms): 86 s on 16 vCPUs (AMD EPYC).", "r²SCAN+rVV10 relaxation of a slab, 5 runs (56 to 152 atoms): 46 to 803 s each on 16 vCPUs (AMD EPYC, Intel Xeon).", "r²SCAN+rVV10 levels of a slab (152 atoms): 153 s on 16 vCPUs (Intel Xeon)."]}